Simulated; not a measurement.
{"formula": "NiRuGe2", "space_group": "Pmc2_1", "property": "orbital make-up of the electronic states", "method": {"name": "r²SCAN, with Löwdin's projections of the states", "program": "our DFT code", "known_error": "In our tests on 61 crystals, our DFT code and VASP agreed within 0.05 eV on a centre and 1 point on a share nine times in ten, but another choice of orbitals often changes a share by 10 to 60% of itself, and typically moves a centre by 0.1 eV, or by 0.3 for an early metal's d and 0.7 for a metal's p."}, "notes": ["Our DFT code projects the states on free atoms' orbitals, made orthogonal by Löwdin's method, and our own script averages over energy, so counts and shares are approximate.", "A shell's centre is the mean energy of the middle 80% of its filled states, over all its element's atoms, and its marks are the means around their 10% and 90% points. Its count includes its share of the bonds, so a formally empty shell has one too.", "Energies are from the Fermi level, and states are counted down to −12 eV, or −17 for Ge 4s and Ge 4p. A shell may have gaps between its marks, so its centre is a mean and needn't be a level. Weight in a distant band can pull a mark far out, and the centre too.", "Densities of states are of both spins, and are converged to about 5%, except beside narrow peaks and in dips. Those at the Fermi level are averaged over about 0.1 eV, so beside a steep edge they take in its tail.", "The rest of the states lies in shells that aren't named, such as most elements' outer s, or in no orbital, as between the atoms. Most metals' empty p shells aren't projected on, so their neighbours' counts and shares take in part of that weight."], "values": {"filled_shells": {"Ni 3d": {"electrons_per_atom": 8.9, "centre_eV": -2.04, "lower_mark_eV": -3.6, "upper_mark_eV": -0.8}, "Ru 4d": {"electrons_per_atom": 7.5, "centre_eV": -2.37, "lower_mark_eV": -5.4, "upper_mark_eV": -0.6}, "Ge 4s": {"electrons_per_atom": 1.4, "centre_eV": -8.88, "lower_mark_eV": -11.4, "upper_mark_eV": -4.0}, "Ge 4p": {"electrons_per_atom": 2.7, "centre_eV": -3.73, "lower_mark_eV": -7.8, "upper_mark_eV": -1.1}}, "states_at_the_fermi_level_per_eV_per_atom": 0.14, "mean_states_per_eV_per_atom_in_ranges_from_the_fermi_level": {"−1.5 to 0 eV": 1.01, "−0.3 to 0 eV": 0.54, "0 to 0.3 eV": 0.072, "0 to 1.5 eV": 0.3}, "shares_at_the_fermi_level_percent": {"Ru 4d": 36, "Ge 4p": 28, "Ni 3d": 28, "Ge 4s": 4, "the rest": 4}, "states_at_the_fermi_level_per_eV_per_atom_of_its_element": {"Ni 3d": 0.15, "Ru 4d": 0.2, "Ge 4s": 0.011, "Ge 4p": 0.078}}, "structure": {"cell": {"a": 3.161, "b": 6.19, "c": 5.722}, "sites": [["Ni", "2a", 0, 0.0537, 0], ["Ru", "2b", 0.5, 0.4412, 0.006], ["Ge", "2a", 0, 0.3059, 0.3101], ["Ge", "2b", 0.5, 0.1758, 0.6923]], "relaxed_in": "r²SCAN", "starting_structure": "a calculated one from the Open Quantum Materials Database"}, "ground_state": {"method": "r²SCAN", "program": "our DFT code", "energy_above_hull_meV_per_atom": 31, "magnetic_order": "none"}, "notes_on_the_results": {"notes": ["Within 1.5 eV of the Fermi level the density of states, per eV and atom and averaged over about 0.1 eV, is highest (1.90) at −0.90 eV. Within 1.5 eV of the Fermi level it is lowest (0.064) at +0.15 eV."]}, "run_times": {"this_property": ["Our DFT code, r²SCAN single point with density of states (8 atoms, 396 k-points, 2,772-point k-mesh for the density of states): 39 s on 16 vCPUs (AMD EPYC)."]}}